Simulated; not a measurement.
{"formula": "SrP5", "space_group": "P2_1/m", "property": "Bader charges", "method": {"name": "r²SCAN, with Bader's analysis of the density", "program": "our DFT code", "known_error": "In our tests on over 100 crystals, our DFT code's and VASP's mean charges of an element differed by 0.01 e in the median, and by about 0.3 e at most, in perchlorates, where our DFT code's match a calculation with all the electrons."}, "notes": ["Sites are numbered by element in the order of the structure's list, and are given only where an element's atoms differ by 0.05 e or more.", "A Bader charge is not an oxidation state: in a salt it's usually smaller, and in an alloy it also counts how the atoms share the space.", "Our own script averages the atoms' charges, and gives any maximum of the density on a bond between two like atoms of a non-metal or metalloid to those atoms.", "Electrons between the atoms, as in an electride, count as an atom's unless the density has a maximum there."], "structure": {"cell": {"a": 5.131, "b": 9.71, "c": 5.655, "beta": 104.8}, "sites": [["Sr", "2e", 0.0599, 0.25, 0.3755], ["P", "2e", 0.2995, 0.25, 0.9275], ["P", "4f", 0.3258, 0.5557, 0.4043], ["P", "4f", 0.387, 0.5919, 0.0356]], "relaxed_in": "r²SCAN", "starting_structure": "a calculated one from the Alexandria database"}, "values": {"mean_charges_e": {"Sr": 1.48, "P": -0.3}, "charges_of_unlike_sites_e": {"P1": -0.46, "P2": -0.37, "P3": -0.14}, "mean_basin_volumes_Å3": {"Sr": 19.0, "P": 23.4}}, "ground_state": {"method": "r²SCAN", "program": "our DFT code", "energy_above_hull_meV_per_atom": 58, "magnetic_order": "none"}, "run_times": {"this_property": ["Our DFT code, r²SCAN single point with Bader charges (12 atoms, 324 k-points): 12 s on 16 vCPUs (AMD EPYC)."]}}